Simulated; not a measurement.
{"material": "amorphous SiO₂/largely crystalline HfO₂ with an oxide layer of 50% In and 50% La, at 10.9×10¹⁴ cations/cm²", "family": "thinner and thicker dipole layers between amorphous silica and largely crystalline hafnia", "design": {"dopant": "In", "codopant": "La", "share": 50, "cations": 12}, "added_cations_1e14_per_cm2": {"In": 5.44, "La": 5.44}, "method": "Learned potentials made this structure. NEP89 quenched the two films, and PET-MAD relaxed them, and then, with every mass set to 25 u, melted the middle of the stack at 5000 K, held it at 3200 K for 4.5 ps, cooled it to 1400 K in 9 ps and then to 100 K, and relaxed it. r²SCAN at 500 eV (PAW, Γ point, dipole correction) then relaxed it for up to 12 steps, towards 0.12 eV/Å. Atoms tagged 0 stayed where the potentials put them, and those tagged 2 moved as one body. The undoped stacks' and crystalline oxides' values were calculated beforehand in the DFT code, with the same PAW files. A threshold shift is the vacuum step of a blank, which is the same stack with a layer of HfO₂, less this stack's. The blank's layer has as many cations as this one. What HSE06 adds to the blank is taken from a blank with eight. No cell was tested for whether bonds still join the silica to the hafnia.", "check_against_measurements": "At this dose the method failed its check. With La, Al and Y, mean shifts from the blank were 0.37 V off, where predicting no shift gives 0.29, though the three came out in the measured order. From the stack with no layer, which wasn't the check's zero, they were 0.20 V off. The measured values were interpolated or scaled from other doses, and the other elements and quantities are unchecked at this one. No measured shift was compared for In. Measured with La alone, in other stacks: −55 mV for each 10¹⁴/cm² (Suarez-Segovia et al., IEEE Electron Device Letters), and −0.35 V from a cap of unknown dose (Sato et al., VLSI Symposium 2008).", "limits": "There is no silicon channel, gate metal or fixed charge, and the layer was put at the interface by hand. The potentials have no explicit long-range electrostatics. PET-MAD's energies favour large dipoles more than r²SCAN's do, so it probably exaggerates differences between layers. The slab's free faces can set its gap. The melt's height is fixed by an assumed volume for each oxide, which the added thickness mostly repeats.", "note": "This is one small glass. Its step scatters from glass to glass by 0.6 to 1.2 V, depending on the layer, so only the mean of many is a prediction. A state's shares are as the DFT code divides it among the atoms, and another division would give other shares.", "zero_of_the_shifts": "The blank only adds HfO₂ to HfO₂, which should shift nothing, yet its vacuum step lies 0.41 ± 0.05 V from that of the stack with no layer, for an unknown cause. So the zero of these shifts is unsure by about that much, and those from the blank were mostly more negative than the measured ones.", "threshold_shift_of_all_cells_V": {"mean": -0.712, "standard_error": 0.066, "cells": 126, "mean_from_the_stack_with_no_layer": -0.309}, "r2SCAN": {"vacuum_step_hafnia_less_silica_eV": -0.995, "slab_gap_eV": 3.142, "highest_filled_state_shares": {"O": 0.92, "Si": 0.0, "Hf": 0.01, "La": 0.05, "In": 0.02}, "lowest_empty_state_shares": {"O": 0.57, "Si": 0.02, "Hf": 0.02, "La": 0.05, "In": 0.33}, "threshold_shift_V": -0.476, "largest_force_left_eV_per_angstrom": 0.065, "dopants": {"In": {"effective_coordination_number": 4.79, "oxygen_bond_angstrom": 2.117, "share_of_its_oxygens_on_Si": 0.39, "share_of_its_oxygens_on_Hf": 0.35}, "La": {"effective_coordination_number": 5.19, "oxygen_bond_angstrom": 2.414, "share_of_its_oxygens_on_Si": 0.34, "share_of_its_oxygens_on_Hf": 0.45}}, "Si_O_Si_bridges": 42, "oxygens_on_one_Si": 12, "O_O_bonds": 0}, "structure_from_the_learned_potentials": {"cell_angstrom": [10.5, 10.5, 30.0], "elements": "O O O O O Si Si O Si Si Si O Si Si O O O Si O Si Si O O Si Si Si O O O O O Si O O O O O O O O Si O O O Si O O O O O O O O Si O O O Si Si O Si Si Si O Si O Si O O O O O Hf O O O Hf O Hf O O O O O O O Hf O O O Hf Hf O O O O Hf O O O O O O Hf Hf O Hf O Hf O O Hf O O Hf Hf O O Hf O Hf O Hf O Hf O Hf O O Hf O Hf O O Hf O O O O O O O Hf Hf La O O La O O O La O O O In O O In La O O In In O La In O O O O In O La", "tags": "101011000000111100101101001100010011001110100001010111001011010010110110211222221212112212212221212111111112222111222112211211122212121221211211111111111111111111111111111111", "positions_angstrom": [[9.302, 7.275, 10.268], [6.463, 9.793, 5.12], [8.154, 5.717, 12.245], [7.145, 3.904, 5.5], [4.182, 0.55, 10.606], [9.341, 0.743, 8.876], [5.062, 9.721, 5.958], [4.737, 3.018, 6.044], [2.286, 0.317, 6.037], [1.471, 7.931, 7.306], [6.609, 5.971, 8.393], [3.157, 4.156, 7.774], [3.444, 4.385, 11.625], [8.452, 5.923, 10.645], [1.104, 8.043, 8.896], [2.623, 3.506, 12.757], [5.326, 6.929, 8.018], [5.747, 4.28, 6.235], [0.841, 6.81, 13.43], [3.699, 2.698, 7.233], [10.473, 8.405, 9.994], [6.996, 3.327, 13.236], [3.79, 0.089, 5.401], [2.19, 2.927, 14.191], [8.681, 3.822, 6.068], [6.807, 9.943, 8.387], [9.838, 9.884, 9.662], [0.803, 8.442, 11.394], [4.597, 8.189, 5.848], [6.177, 4.528, 7.786], [0.676, 4.201, 8.412], [3.912, 2.017, 9.964], [8.748, 3.639, 7.688], [8.982, 10.395, 5.18], [4.434, 3.249, 10.923], [6.97, 6.005, 9.962], [1.889, 9.407, 6.749], [8.011, 6.479, 7.672], [9.801, 2.128, 9.6], [7.722, 0.756, 8.769], [2.138, 3.969, 9.071], [4.516, 2.015, 8.452], [3.349, 2.377, 15.192], [9.978, 0.842, 7.397], [9.97, 1.032, 5.781], [5.452, 10.163, 7.497], [8.366, 7.775, 5.358], [2.46, 4.89, 10.371], [2.732, 6.909, 7.054], [9.252, 8.688, 13.12], [0.962, 0.732, 5.173], [6.306, 0.91, 11.992], [5.163, 9.024, 12.192], [0.294, 8.247, 12.94], [9.45, 2.54, 5.421], [2.49, 1.681, 6.911], [4.032, 5.699, 12.31], [7.912, 9.303, 5.699], [5.504, 10.235, 11.179], [6.294, 9.524, 9.887], [9.066, 6.73, 6.412], [7.921, 4.659, 13.541], [4.341, 6.862, 6.709], [4.889, 5.607, 5.804], [7.048, 1.654, 13.257], [9.337, 5.275, 5.73], [9.738, 3.626, 8.958], [4.939, 7.711, 14.747], [0.046, 7.358, 6.742], [2.335, 2.432, 9.668], [9.225, 4.613, 10.125], [7.828, 9.237, 7.332], [9.614, 9.527, 23.34], [1.427, 4.457, 19.027], [4.079, 0.794, 19.25], [0.227, 0.777, 23.061], [6.946, 7.777, 24.431], [5.794, 2.527, 24.87], [4.355, 2.525, 23.351], [2.986, 9.519, 24.813], [9.335, 9.515, 21.156], [0.542, 6.028, 24.876], [0.621, 2.513, 17.294], [5.795, 6.03, 24.87], [9.692, 0.683, 15.592], [6.587, 4.344, 19.099], [6.946, 4.278, 24.436], [2.985, 6.022, 24.824], [4.103, 9.49, 21.151], [0.228, 4.276, 23.064], [9.612, 2.528, 23.343], [2.704, 7.795, 20.725], [2.949, 0.776, 22.866], [5.475, 4.275, 23.055], [2.986, 2.518, 24.829], [7.788, 8.684, 15.841], [9.613, 6.028, 23.339], [1.56, 2.536, 20.75], [0.543, 2.525, 24.88], [6.827, 6.01, 20.968], [6.635, 0.838, 19.106], [6.834, 9.575, 20.898], [9.183, 7.638, 19.202], [5.335, 2.502, 19.421], [0.143, 5.99, 19.601], [5.129, 2.579, 17.32], [0.126, 9.508, 19.564], [5.476, 7.774, 23.045], [4.357, 6.023, 23.35], [2.952, 7.763, 22.865], [8.233, 2.531, 24.808], [7.86, 7.779, 20.76], [9.364, 4.336, 14.225], [4.084, 6.087, 21.129], [1.694, 7.773, 24.45], [1.693, 4.272, 24.456], [8.202, 4.277, 22.852], [1.59, 9.528, 21.023], [5.345, 6.082, 19.467], [8.202, 0.781, 22.851], [6.943, 0.778, 24.434], [9.367, 6.007, 21.198], [2.716, 0.762, 20.726], [8.234, 9.528, 24.801], [2.689, 4.269, 20.763], [1.344, 0.624, 19.085], [7.976, 0.848, 20.732], [2.95, 4.265, 22.872], [0.544, 9.525, 24.878], [4.359, 9.524, 23.342], [8.611, 1.407, 13.009], [1.695, 0.773, 24.452], [3.319, 9.836, 15.975], [0.23, 7.778, 23.056], [7.97, 4.259, 20.731], [5.795, 9.527, 24.864], [8.234, 6.031, 24.803], [9.354, 2.533, 21.157], [8.204, 7.775, 22.849], [5.562, 9.708, 17.329], [3.97, 7.867, 19.06], [5.473, 0.777, 23.049], [0.132, 2.552, 19.272], [5.381, 9.578, 19.404], [7.808, 0.471, 16.936], [9.778, 5.965, 16.802], [7.137, 5.633, 14.585], [3.417, 7.721, 13.174], [1.157, 9.376, 13.769], [10.354, 9.389, 17.505], [5.107, 5.955, 17.378], [3.208, 4.347, 17.031], [6.511, 7.767, 19.169], [6.439, 1.02, 14.669], [1.21, 7.732, 19.27], [9.98, 2.826, 15.518], [1.558, 5.994, 21.061], [2.542, 6.526, 16.166], [10.077, 0.253, 13.613], [1.368, 0.331, 16.551], [1.508, 4.099, 15.141], [9.291, 0.841, 19.156], [4.202, 7.938, 16.707], [0.699, 5.989, 15.293], [8.164, 2.775, 16.584], [6.988, 7.921, 13.828], [4.729, 0.898, 16.021], [4.048, 4.258, 19.264], [9.34, 4.28, 19.195], [4.075, 2.529, 21.182], [6.807, 2.56, 20.913], [9.069, 7.855, 17.11], [0.995, 1.833, 14.121], [7.309, 4.739, 16.858]]}, "structure_after_r2SCAN": {"cell_angstrom": [10.5, 10.5, 30.0], "elements": "O O O O O Si Si O Si Si Si O Si Si O O O Si O Si Si O O Si Si Si O O O O O Si O O O O O O O O Si O O O Si O O O O O O O O Si O O O Si Si O Si Si Si O Si O Si O O O O O Hf O O O Hf O Hf O O O O O O O Hf O O O Hf Hf O O O O Hf O O O O O O Hf Hf O Hf O Hf O O Hf O O Hf Hf O O Hf O Hf O Hf O Hf O Hf O O Hf O Hf O O Hf O O O O O O O Hf Hf La O O La O O O La O O O In O O In La O O In In O La In O O O O In O La", "tags": "101011000000111100101101001100010011001110100001010111001011010010110110211222221212112212212221212111111112222111222112211211122212121221211211111111111111111111111111111111", "positions_angstrom": [[9.349, 7.344, 10.192], [6.463, 9.793, 5.12], [8.258, 5.891, 12.179], [7.145, 3.904, 5.5], [4.272, 0.753, 10.703], [9.325, 0.777, 8.867], [5.062, 9.721, 5.958], [4.737, 3.018, 6.044], [2.286, 0.317, 6.037], [1.471, 7.931, 7.306], [6.609, 5.971, 8.393], [3.157, 4.156, 7.774], [3.547, 4.63, 11.468], [8.508, 6.001, 10.573], [1.137, 8.083, 8.875], [2.746, 3.674, 12.53], [5.326, 6.929, 8.018], [5.747, 4.28, 6.235], [0.749, 6.877, 13.278], [3.699, 2.698, 7.233], [10.515, 8.476, 9.956], [7.113, 3.505, 13.063], [3.79, 0.089, 5.401], [2.362, 3.011, 13.924], [8.681, 3.822, 6.068], [6.807, 9.943, 8.387], [9.842, 9.933, 9.647], [0.906, 8.556, 11.304], [4.597, 8.189, 5.848], [6.177, 4.528, 7.786], [0.676, 4.201, 8.412], [3.982, 2.175, 9.978], [8.748, 3.639, 7.688], [8.982, 10.395, 5.18], [4.557, 3.507, 10.752], [6.998, 6.05, 9.95], [1.889, 9.407, 6.749], [8.011, 6.479, 7.672], [9.793, 2.152, 9.599], [7.71, 0.777, 8.737], [2.146, 4.036, 9.064], [4.516, 2.015, 8.452], [3.571, 2.462, 14.86], [9.978, 0.842, 7.397], [9.97, 1.032, 5.781], [5.452, 10.163, 7.497], [8.366, 7.775, 5.358], [2.498, 5.071, 10.251], [2.732, 6.909, 7.054], [9.338, 8.931, 12.858], [0.962, 0.732, 5.173], [6.568, 1.059, 11.786], [5.271, 9.25, 12.238], [0.35, 8.353, 12.828], [9.45, 2.54, 5.421], [2.49, 1.681, 6.911], [4.086, 5.944, 12.175], [7.912, 9.303, 5.699], [5.604, 10.395, 11.164], [6.291, 9.562, 9.884], [9.066, 6.73, 6.412], [8.043, 4.804, 13.438], [4.341, 6.862, 6.709], [4.889, 5.607, 5.804], [7.251, 1.845, 13.054], [9.337, 5.275, 5.73], [9.741, 3.643, 8.954], [5.192, 7.784, 14.575], [0.046, 7.358, 6.742], [2.385, 2.54, 9.734], [9.243, 4.661, 10.098], [7.828, 9.237, 7.332], [9.805, 9.648, 22.971], [1.545, 4.518, 18.686], [4.25, 0.898, 18.908], [0.418, 0.899, 22.692], [7.136, 7.898, 24.062], [5.985, 2.648, 24.501], [4.546, 2.646, 22.982], [3.177, 9.64, 24.444], [9.525, 9.63, 20.803], [0.733, 6.149, 24.507], [0.728, 2.557, 16.949], [5.986, 6.152, 24.501], [9.856, 0.754, 15.253], [6.729, 4.43, 18.808], [7.137, 4.399, 24.067], [3.176, 6.143, 24.455], [4.289, 9.598, 20.797], [0.418, 4.397, 22.695], [9.802, 2.649, 22.974], [2.863, 7.899, 20.361], [3.14, 0.897, 22.496], [5.665, 4.396, 22.685], [3.176, 2.639, 24.46], [7.988, 8.789, 15.547], [9.804, 6.149, 22.97], [1.745, 2.642, 20.417], [0.733, 2.646, 24.511], [7.019, 6.124, 20.622], [6.804, 0.956, 18.788], [7.023, 9.701, 20.572], [9.343, 7.794, 18.836], [5.509, 2.614, 19.1], [0.307, 6.103, 19.176], [5.267, 2.654, 17.002], [0.318, 9.638, 19.215], [5.667, 7.895, 22.676], [4.548, 6.145, 22.981], [3.143, 7.884, 22.496], [8.424, 2.652, 24.439], [8.05, 7.901, 20.407], [9.507, 4.513, 14.096], [4.262, 6.209, 20.775], [1.885, 7.894, 24.08], [1.883, 4.394, 24.087], [8.393, 4.398, 22.482], [1.772, 9.637, 20.67], [5.534, 6.182, 19.156], [8.393, 0.903, 22.482], [7.134, 0.899, 24.065], [9.56, 6.121, 20.807], [2.888, 0.879, 20.37], [8.424, 9.649, 24.432], [2.84, 4.385, 20.386], [1.527, 0.754, 18.744], [8.166, 0.963, 20.38], [3.14, 4.386, 22.503], [0.734, 9.646, 24.508], [4.55, 9.645, 22.973], [8.841, 1.745, 12.827], [1.885, 0.894, 24.083], [3.522, 9.896, 15.521], [0.421, 7.899, 22.686], [8.153, 4.365, 20.389], [5.985, 9.648, 24.494], [8.425, 6.152, 24.434], [9.547, 2.659, 20.782], [8.395, 7.896, 22.479], [5.731, 9.846, 17.013], [4.133, 7.995, 18.696], [5.663, 0.898, 22.68], [0.327, 2.66, 18.914], [5.566, 9.712, 19.105], [8.0, 0.563, 16.634], [10.138, 6.113, 16.735], [7.274, 5.743, 14.505], [3.468, 7.933, 13.249], [1.236, 9.43, 13.693], [10.589, 9.507, 17.155], [5.355, 6.071, 17.074], [3.639, 4.457, 16.58], [6.667, 7.893, 18.858], [6.66, 1.142, 14.429], [1.386, 7.849, 18.9], [10.119, 2.87, 15.188], [1.738, 6.111, 20.658], [2.822, 6.694, 15.64], [10.228, 0.404, 13.261], [1.563, 0.413, 16.166], [1.691, 4.138, 14.922], [9.463, 0.926, 18.8], [4.457, 8.066, 16.479], [0.917, 6.019, 15.099], [8.302, 2.871, 16.266], [7.124, 8.019, 13.566], [4.917, 0.968, 15.7], [4.2, 4.38, 18.888], [9.448, 4.386, 18.794], [4.26, 2.653, 20.817], [6.992, 2.666, 20.59], [9.327, 7.991, 16.745], [1.203, 1.892, 13.8], [7.728, 4.884, 16.717]]}, "run_times": ["melt and quench of 2 cells with the learned potential PET-MAD, 64 runs (174 atoms): 2,218 to 4,965 s each on 4 vCPUs (AMD EPYC, Intel Xeon).", "r²SCAN relaxation, 128 runs (174 atoms): 149 to 1,180 s each on 16 vCPUs (AMD EPYC, Intel Xeon).", "HSE06 single point, 4 runs (174 atoms): 470 to 795 s each on 16 vCPUs (AMD EPYC, Intel Xeon)."]}